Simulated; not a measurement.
{"fragment": "SiF2I2", "formula": "SiF2I2", "face": "NiSi₂(111)", "about": "Part of a network of reactions for the thermal atomic layer deposition of NiSi2 on itself. The slab was cut from the crystal at rev-vdW-DF2's lattice (a = 5.437 Å), and is 10.9 Å thick, with its lowest 50% of atoms held and Si outermost. In rev-vdW-DF2 it had the lowest surface energy of 18 endings of 9 low-index faces that aren't polar, each in its smallest cell, at chemical potentials midway between those of the film's equilibria with its two neighbouring solids. In rev-vdW-DF2's tests of this slab with Cl, CO and an adatom, a finer k-mesh than the energies' moved an energy of adsorption by up to 0.02 eV (2.5%), a wider cell (where the site was the same) by 0.009 eV (1.1%), and more held layers by 0.01 eV (1.2%), where the percentages are of those energies' mean size.", "method": "Plane-wave PAW DFT. rev-vdW-DF2 made the structures and vibrations, from starts that learned potentials proposed, and r²SCAN+rVV10, optB88-vdW and RPBE are single points on those structures. optB88-vdW is close kin to rev-vdW-DF2, so their agreement shows little, and RPBE has no dispersion, so it binds large fragments too weakly. A star marks what is adsorbed. Each fragment is alone in its cell on a clean face, where a film that grows is crowded and rough. Energies are electronic, with no zero-point energy unless they say so. The slab is Ni36Si72, with its lowest 54 atoms held, in a cell of 1.15 nm² by 30 Å, with a dipole correction. Its k-mesh is 2×2 shifted for structures and 3×3 shifted for energies, which are extrapolated from a Gaussian smearing of 0.2 eV. Each energy had a search for lower electronic states. rev-vdW-DF2's also tested for a magnet, and the other methods have spin only where it found one. Free molecules and solids were relaxed in rev-vdW-DF2 too, in cells and meshes of their own, and each method has one cutoff for them and the slab. Atoms count as bonded within 1.22 times the sum of their covalent radii plus 0.1 Å, and hollows of different stacking aren't told apart. Wavenumbers are with the slab held still, so by the reduced mass the stretch of a bond to one of its atoms is too low, by up to about half where that atom is much the lighter.", "search": "The learned potential PET-MAD relaxed 112 starts, which were made by bringing the free molecule down onto the face, so a form that lies behind a barrier isn't among them. It then tried 96 changes to the lowest. Another learned potential relaxed 144 more starts. DFT relaxed 5 of the proposed structures.", "known_errors": ["Against 9 binding energies of H, O and small molecules on Ru, Rh and Ir, derived from measurements, the mean absolute error was 0.33 eV (29% of the mean size) in rev-vdW-DF2, 0.49 (43%) in r²SCAN+rVV10, 0.33 (29%) in optB88-vdW and 0.29 (25%) in RPBE. In rev-vdW-DF2, all of them were too strong. RPBE's error is mostly that of NH₃ and two alkanes, which it binds too weakly or not at all. In rev-vdW-DF2, 7 differences between them of over 0.2 eV (0.61 on average) were 25% off, and 100% had the right sign. So rev-vdW-DF2 missed our pass mark (0.2 eV and 25%, with differences under 50% off and 85% right in sign). Trends between faces are barely tested. No measured case had a halogen, a precursor or a large ligand, or was on Mo or a compound.", "A random 75 early fragments were searched again, about three times as hard and from another seed. In rev-vdW-DF2 that found a state over 0.1 eV lower (3% of a mean formation energy) in 6 of them, by at most 0.8 eV. The larger ones among them had had about 50 to 65 starts on PET-MAD, where later ones have 112."], "adsorption_energy_eV": {"reaction": "SiF2I2(g) → SiF2I2*", "rev-vdW-DF2": -0.49, "r²SCAN+rVV10": -0.51, "optB88-vdW": -0.61, "RPBE": 0.24, "range": "0.85 eV, 184% of their mean size (0.12 eV without RPBE)", "signs": "differ, but only by RPBE's"}, "formation_energy_eV": {"reaction": "2 HF(g) + SiH4(g) + 2 HI(g) → SiF2I2* + 4 H2(g)", "rev-vdW-DF2": -4.25, "r²SCAN+rVV10": -4.5, "optB88-vdW": -4.5, "RPBE": -3.13, "range": "1.37 eV, 33% of their mean size (0.25 eV without RPBE)", "signs": "agree"}, "desorption": {"about": "Whole, by detailed balance with an ideal gas, assuming that every collision sticks with no barrier, on 15 sites a nm². It may react sooner. The adsorbate's atoms vibrate harmonically on a rigid slab, with imaginary modes and those under 50 cm⁻¹ raised to that, which understates the entropy of what is loosely bound.", "°C": [200, 300, 400], "rev-vdW-DF2_zero_point_change_on_adsorbing_eV": 0.02, "free_energy_of_adsorption_at_10_Pa_eV": {"rev-vdW-DF2": [0.83, 1.09, 1.35], "r²SCAN+rVV10": [0.81, 1.07, 1.33], "optB88-vdW": [0.71, 0.97, 1.23]}, "log10_rate_constant_per_s": {"rev-vdW-DF2": [12.5, 13.2, 13.7], "r²SCAN+rVV10": [12.3, 13.0, 13.5], "optB88-vdW": [11.2, 12.1, 12.8], "range": [1.3, 1.1, 0.9]}, "unbound_at_this_structure_or_too_weakly_bound_for_a_rate_in": ["RPBE"]}, "in_rev-vdW-DF2": {"bonded": "no bond to the slab", "bonds_to_the_slab_Å": "none, and the nearest contact is 3.72 Å", "own_bonds_Å": {"F1–Si2": 1.59, "Si2–F3": 1.59, "Si2–I4": 2.43, "Si2–I5": 2.43}, "bader_charge_e": -0.02, "bader_charges_e": {"F1": -0.84, "Si2": 2.62, "F3": -0.85, "I4": -0.47, "I5": -0.47}, "work_function_eV": {"clean": 4.74, "with_it": 4.79}, "largest_move_of_a_slab_atom_Å": 0.01, "wavenumbers_cm-1": "10 11 15 26 26 30 80 156 185 203 211 353 443 832 912", "structure_Å": "F1 0.00 0.00 5.46; Si2 0.00 0.30 3.90; F3 0.00 -1.11 3.16; I4 -2.04 1.49 3.31; I5 2.02 1.50 3.31"}, "run_times": ["a search for a fragment's poses with the learned potential PET-MAD (113 atoms): 1,223 s on 16 vCPUs (Intel Xeon).", "relaxations with a learned potential, and not DFT (113 atoms): 14 s on one shared H100.", "rev-vdW-DF2 relaxation of a slab, 6 runs (108 to 113 atoms): 33 to 205 s each on 16 vCPUs (AMD EPYC, Intel Xeon).", "rev-vdW-DF2 single point on a slab, with a search for lower electronic states, 3 runs (108 to 113 atoms): 26 to 838 s each on 16 vCPUs (AMD EPYC, Intel Xeon).", "r²SCAN+rVV10 single point on a slab, with a search for lower electronic states, 2 runs (108 to 113 atoms): 154 to 641 s each on 16 vCPUs (AMD EPYC, Intel Xeon).", "optB88-vdW single point on a slab, with a search for lower electronic states, 2 runs (108 to 113 atoms): 47 to 307 s each on 16 vCPUs (AMD EPYC, Intel Xeon).", "RPBE single point on a slab, with a search for lower electronic states, 2 runs (108 to 113 atoms): 34 to 60 s each on 16 vCPUs (AMD EPYC).", "rev-vdW-DF2 force constants of an adsorbate by finite differences in the DFT code (113 atoms): 703 s on 16 vCPUs (Intel Xeon)."]}